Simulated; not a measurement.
{"formula": "Ag5Al", "space_group": "Pmmn", "property": "plasma frequency and Fermi velocity", "method": {"name": "r²SCAN", "program": "The DFT code and BoltzTraP2 26.3.1", "known_error": "In our tests on 28 metals, its plasma frequencies missed the measured ones by 13% in the median and were mostly too high, most of all in the magnets Fe and FeSn, at 1.7 and 2.6 times the measured."}, "notes": ["BoltzTraP2 interpolated the bands from 3168 irreducible k-points. The sums over the Fermi surface are at 300 K, without spin–orbit coupling. The plasma frequency is Drude's, unscreened. All electrons are taken to have one mean free path λ, which isn't calculated. Correlations that make electrons heavier are left out."], "structure": {"origin_choice": 2, "cell": {"a": 4.051, "b": 8.653, "c": 5.775}, "sites": [["Ag", "2a", 0.25, 0.25, 0.1268], ["Ag", "4e", 0.25, 0.5836, 0.6217], ["Ag", "4e", 0.25, 0.5872, 0.1284], ["Al", "2a", 0.25, 0.25, 0.6225]], "relaxed_in": "r²SCAN", "starting_structure": "a calculated one from the Alexandria database"}, "values": {"plasma_frequency_eV": 7.55, "rms_fermi_velocity_1e5_m_per_s": 11.6, "resistivity_times_mean_free_path_1e-16_ohm_m2": 10.5, "lowest_plasma_frequency_eV": 7.23, "highest_plasma_frequency_eV": 8.09, "resistivity_times_mean_free_path_along_best_axis_1e-16_ohm_m2": 9.17, "resistivity_times_mean_free_path_along_worst_axis_1e-16_ohm_m2": 11.4}, "ground_state": {"method": "r²SCAN", "program": "dft", "energy_above_hull_meV_per_atom": 30, "magnetic_order": "none"}, "notes_on_the_results": {"notes": ["The plasma frequency is 8.09 eV along a, 7.30 along b and 7.23 along c, with a root mean square of 7.55. On their own k-mesh, these sums have 0.27 states per eV and atom at the Fermi level.", "The resistivity times λ is 9.17 × 10⁻¹⁶ Ω m² along a, 11.3 along c and 11.4 along b, with a harmonic mean of 10.5."]}, "run_times": {"this_property": ["r²SCAN single point with band energies, 13 runs (12 atoms, 210 k-points): from 11 s (bands at 75 k-points) to 56 s (bands at 792 k-points) on 16 vCPUs (Intel Xeon), summing to 6.7 min.", "BoltzTraP2, band interpolation and Boltzmann transport, 4 runs (12 atoms, 6 bands): from 15 s (75 irreducible k-points) to 17 s (1,176 irreducible k-points) on 4 vCPUs (Intel Xeon), summing to 62 s.", "BoltzTraP2, band interpolation and Boltzmann transport (12 atoms, 6 bands, 3,168 irreducible k-points): 35 s on 32 vCPUs (AMD EPYC).", "Together these used 2.2 vCPU-hours."]}}